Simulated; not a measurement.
{"formula": "Ba2Cu2HfS5", "space_group": "C2/m", "property": "refractive index and optical absorption", "method": {"name": "r²SCAN by independent particles, moved to HSE06's gap, without excitons, local fields, phonons or spin–orbit coupling", "program": "dft", "known_error": "In our tests on 54 crystals with direct gaps over 1.2 eV, it missed the refractive index measured below the gap by 3% on average, while Abbe numbers were about a quarter too high, and absorption near the edge was often only half the measured."}, "notes": ["The onsets share the error of HSE06's gap. In our tests on nine compounds of Cu with an early transition metal, HSE06 was usually too wide, by 0.3 eV on average, and in two such oxides of Ag it was within 0.25.", "The remaining notes are on the crystal's structure and ground state.", "r²SCAN puts Cu's and Ag's filled d levels too high, so such a compound's gap is typically 0.6 to 1.1 eV too narrow, and can close."], "caution": "Some of these results are doubtful; see the notes after them.", "structure": {"cell": {"a": 13.672, "b": 3.939, "c": 9.189, "beta": 116.07}, "sites": [["Ba", "4i", 0.1782, 0, 0.702], ["Cu", "4i", 0.4488, 0, 0.7079], ["Hf", "2a", 0, 0, 0], ["S", "2d", 0, 0.5, 0.5], ["S", "4i", 0.1417, 0, 0.2961], ["S", "4i", 0.3918, 0, 0.0536]], "relaxed_in": "r²SCAN", "starting_structure": "a calculated one, made by putting other elements into a structure from the Materials Project or the Crystallography Open Database and relaxing it with the learned potential PET-OMat"}, "values": {"refractive_index_at_long_wavelengths": 2.62, "electronic_permittivity": 6.88, "refractive_index_at_589_nm": 2.77, "refractive_index_at_589_nm_by_polarisation": {"at 5° from a": 2.6, "along b": 2.84, "nearly perpendicular to the ab plane": 2.87}, "birefringence_at_long_wavelengths": 0.203, "birefringence_at_589_nm": 0.273, "abbe_number": null, "onset_of_direct_absorption_at_1_per_μm_eV": 1.37, "onset_above_band_gap_eV": 0.3, "onset_of_direct_absorption_at_10_per_μm_eV": 2.99, "direct_absorption_at_589_nm_per_μm": 2.9, "efficiency_of_an_ideal_solar_cell_0.5_μm_thick_by_direct_absorption_percent": 22.0}, "ground_state": {"method": "r²SCAN", "program": "dft", "energy_above_hull_meV_per_atom": 0, "magnetic_order": "none"}, "notes_on_the_results": {"notes": ["Every transition is moved up by 0.67 eV, which makes the least direct gap 1.33 eV, as in HSE06. The band gap in HSE06 is 1.07 eV, and without phonons nothing is absorbed between the two.", "The transition across r²SCAN's least direct gap, at Γ, is weak: its Kane energy 2|p|²/m is 0.03 eV, as a mean over polarisations. The first transition at that point whose mean Kane energy is 1 eV or more lies 1.97 eV higher.", "Some polarisation reaches 1 per μm at 1.35 eV, and at 1.69 eV all of them do, a spread of 0.33 eV. The first polarisation lies at 22° from c and the last nearly perpendicular to the bc plane, 72° apart.", "Up to 8 eV, the mean ε₂, smoothed, has peaks of 0.86 at 1.9 eV, 8.7 at 3.2 eV and 7.5 at 6.9 eV.", "Light of 589 nm lies above the direct gap, so the index there is the real part of a complex one, which we haven't tested and which can change fast with the wavelength. The mean index rises by 0.1956 from 656 to 486 nm, for an Abbe number of 9.1, which doesn't count, since the crystal absorbs at or near those wavelengths.", "Sunlight (AM1.5G) offers 45.0 mA/cm² above the band gap of 1.07 eV, of which a film 500 nm thick on a mirror, with no reflection at its front, absorbs 31.2 by direct transitions. With only the radiative loss of a perfect absorber with that gap, a film's efficiency would be 22.0%. That is as uncertain as the absorption near the edge.", "The shift exceeds the gap that it corrects, so the strength of the absorption near the edge is uncertain."]}, "run_times": {"this_property": ["HSE06 single point with band energies (10 atoms, 81 k-points, bands at 7 k-points): 40 s on 16 vCPUs (AMD EPYC).", "r²SCAN single point with independent-particle optics, 2 runs (10 atoms, 144 k-points): 26 s (1 k-point for the optics, 30 empty bands) and 11 min (58 empty bands) on 4 vCPUs (AMD EPYC).", "Together these used 56 vCPU-minutes."]}}